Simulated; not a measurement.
{"formula": "Tl3Ce2PuS6", "space_group": "C2/m", "property": "effective masses", "method": {"name": "r²SCAN+rVV10 without spin–orbit coupling or phonons, as the bare bands' conductivity masses, averaged over each edge's carriers at 300 K", "program": "The DFT code and BoltzTraP2 26.3.1"}, "notes": ["A carrier's mass is the harmonic mean over directions.", "The distance to the next band is the least at one k-point, among the states within 0.1 eV of the edge.", "A density-of-states mass is that of one band with both spins which would hold as many carriers.", "The moments are held in their order, which a real crystal may have lost at 300 K. Another order, even of nearly the same energy, can halve or double a heavy mass.", "Values are capped at 50 mₑ. A heavier mass is only rough, and the interpolation's noise can make it far too light.", "In reality an actinide's 5f bands are much changed by spin–orbit coupling and by correlation, which are left out, so the figures for any edge that is made of them are only a rough guide.", "Coordinates of k are in the reciprocal axes of the conventional cell.", "The remaining notes are on the crystal's structure and ground state.", "r²SCAN leaves the 4f electron of trivalent Ce at the Fermi level, which can make an insulator a metal. A partly filled 4f shell has several states in r²SCAN, and a calculation can end in one that is up to 0.1 eV per atom above the lowest.", "A partly filled 5f shell has several states in r²SCAN, and a calculation can end in one that is up to 0.1 eV per atom above the lowest, with another gap and another ranking of the magnetic orders.", "r²SCAN puts the filled 5f levels of plutonium too high and the empty ones too low, so the real gap may be much wider than r²SCAN's. The ground state leaves out spin–orbit coupling, which may narrow or close its gap.", "r²SCAN+rVV10 can choose the wrong magnetic order, or give one to a crystal that really has none."], "caution": "Some of these results are doubtful; see the notes after them.", "values": {"electron_mass_mₑ": 18, "electron_masses_by_direction_mₑ": {"along a": 12, "along b": 17, "normal to the ab plane": 34}, "electron_density_of_states_mass_mₑ": 7.2, "effective_density_of_conduction_states_at_300_K_per_cm3": 4.8e+20, "conduction_bottom_at": "near k = (0.31, 0, −0.43)", "distance_to_the_next_conduction_band_of_its_spin_eV": 0.03, "distance_to_the_conduction_bottom_of_the_other_spin_eV": 0.8, "hole_mass_mₑ": "over 50", "hole_masses_by_direction_mₑ": {"along b": 30, "at 2° from a": "over 50", "at 2° from the normal to the ab plane": "over 50"}, "hole_density_of_states_mass_mₑ": 14, "effective_density_of_valence_states_at_300_K_per_cm3": 1.3e+21, "valence_top_at": "zone-boundary point k = (0, 0, 0.5)", "distance_to_the_next_valence_band_of_its_spin_eV": 0.01, "distance_to_the_valence_top_of_the_other_spin_eV": 1.17}, "structure": {"cell": {"a": 7.205, "b": 12.527, "c": 7.758, "beta": 108.14}, "sites": [["Tl", "2a", 0, 0, 0], ["Tl", "4g", 0, 0.3331, 0], ["Ce", "4h", 0, 0.1667, 0.5], ["Pu", "2d", 0, 0.5, 0.5], ["S", "4i", 0.2409, 0, 0.706], ["S", "8j", 0.2318, 0.3358, 0.7042]], "relaxed_in": "r²SCAN+rVV10", "starting_structure": "a calculated one from the Alexandria database"}, "ground_state": {"method": "r²SCAN+rVV10", "program": "dft", "energy_above_hull_meV_per_atom": 0, "magnetic_order": "ferromagnetic", "kind_of_order_is_decided_in_this_method": false}, "notes_on_the_results": {"notes": ["Holes, whose edge lies at the zone-boundary point k = (0, 0, 0.5): 30.3 mₑ along b, 51 at 2° from a and 690 at 2° from the normal to the ab plane, with a harmonic mean of 55. Their density-of-states mass, that of one band with both spins which would hold as many carriers as all their valleys do, is 13.6 mₑ. At the edge's own wavevector, the next band of its spin lies 0.08 eV lower. Among the states within 0.1 eV of the edge, that vertical distance falls to about 0.01 eV. The other spin's edge lies about 1.17 eV lower.", "HSE06 puts the valence top in the other spin, so the holes' masses may differ from these.", "The gap of these bands, 0.33 eV, is well under HSE06's, 2.52, so their edges may be other states than the real ones, or have other shapes.", "The conduction band may be cerium's 4f, which r²SCAN misplaces.", "The remaining notes are on the crystal's structure and ground state.", "The ground state's moments on plutonium are the spins alone, without the orbital moments that spin–orbit coupling brings. The real moments on plutonium, and their order, may be quite different, or they may vanish.", "The magnetic order is undecided, since the states that were compared may fill their orbitals differently."], "on_the_method": {"known_error": "We have no test on magnets or on bands as narrow as its electrons' and holes', whose masses depend strongly on the functional, and whose real carriers often hop as small polarons."}}, "run_times": {"this_property": ["r²SCAN+rVV10 single point with band energies, 6 runs (12 atoms, 5×5×5 k-mesh, spin-polarised): from 90 s to 4.5 min (both of those: bands at 55 k-points) on 16 vCPUs, summing to 16 min.", "BoltzTraP2, band interpolation and Boltzmann transport (12 atoms, 5 bands, 313 irreducible k-points): 4 s on 4 vCPUs (AMD EPYC).", "Together these used 4.1 vCPU-hours."]}}